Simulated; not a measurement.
{"material": "amorphous SiO₂/largely crystalline HfO₂ with an oxide layer of 75% La and 25% Ba", "family": "dipole layers between amorphous silica and largely crystalline hafnia", "design": {"dopant": "La", "codopant": "Ba", "share": 25}, "added_cations_1e14_per_cm2": {"Ba": 1.81, "La": 5.44}, "method": "Learned potentials made this structure. NEP89 quenched the two films, and PET-MAD relaxed them, and then, with every mass set to 25 u, melted the middle of the stack at 5000 K, held it at 3200 K for 4.5 ps, cooled it to 1400 K in 9 ps and then to 100 K, and relaxed it. r²SCAN at 500 eV (PAW, Γ point, dipole correction) then relaxed it for up to 12 steps, towards 0.12 eV/Å. Atoms tagged 0 stayed where the potentials put them, and those tagged 2 moved as one body. The undoped stacks' and crystalline oxides' values were calculated beforehand in the DFT code, with the same PAW files. A threshold shift is the vacuum step of a blank, which is the same stack with a layer of HfO₂, less this stack's.", "check_against_measurements": "This method missed its check: for six elements, differences between mean shifts were 0.32 V off, where 0.25 was allowed and predicting no change gives 0.44. That supports a large change's direction, and not its size. The other quantities are unchecked. No measured shift was compared for Ba.", "limits": "There is no silicon channel, gate metal or fixed charge, and the layer was put at the interface by hand. The potentials have no explicit long-range electrostatics. PET-MAD's energies favour large dipoles more than r²SCAN's do, so it probably exaggerates differences between layers. The slab's free faces can set its gap. The melt's height is fixed by an assumed volume for each oxide, which the added thickness mostly repeats.", "note": "This is one small glass. Its step scatters from glass to glass by 0.6 to 1.2 V, depending on the layer, so only the mean of many is a prediction. A state's shares are as the DFT code divides it among the atoms, and another division would give other shares.", "zero_of_the_shifts": "The blank only adds HfO₂ to HfO₂, which should shift nothing, yet its vacuum step lies 0.26 ± 0.05 V from that of the stack with no layer, for an unknown cause. So the zero of these shifts is unsure by about that much, and those from the blank were mostly more negative than the measured ones.", "threshold_shift_of_all_cells_V": {"mean": -0.888, "standard_error": 0.074, "cells": 128, "mean_from_the_stack_with_no_layer": -0.624}, "r2SCAN": {"vacuum_step_hafnia_less_silica_eV": -0.174, "slab_gap_eV": 4.123, "highest_filled_state_shares": {"Si": 0.0, "O": 0.94, "Hf": 0.03, "La": 0.03, "Ba": 0.0}, "lowest_empty_state_shares": {"Si": 0.24, "O": 0.63, "Hf": 0.11, "La": 0.02, "Ba": 0.01}, "threshold_shift_V": -0.787, "largest_force_left_eV_per_angstrom": 0.055, "dopants": {"Ba": {"effective_coordination_number": 5.63, "oxygen_bond_angstrom": 2.701, "share_of_its_oxygens_on_Si": 0.64, "share_of_its_oxygens_on_Hf": 0.36}, "La": {"effective_coordination_number": 5.11, "oxygen_bond_angstrom": 2.426, "share_of_its_oxygens_on_Si": 0.43, "share_of_its_oxygens_on_Hf": 0.67}}, "Si_O_Si_bridges": 41, "oxygens_on_one_Si": 13, "O_O_bonds": 0}, "structure_from_the_learned_potentials": {"cell_angstrom": [10.5, 10.5, 29.0], "elements": "Si O Si O O Si Si O Si O O O O Si O Si O O O O Si O Si O O Si Si Si O O O O Si O O Si O O O Si O O O Si O Si O O O O O O O Si Si O O O O O O O Si Si Si O Si O O Si O O Hf Hf Hf Hf Hf O O O Hf Hf O Hf Hf O O O O O O Hf O O O O O O Hf Hf O Hf O O O O O O Hf O O O Hf O Hf O Hf Hf O O O O O Hf O Hf O O O O O Hf Hf O Hf Hf O O O O O O O O O O O La O O O O La Ba O La La O La O O Ba La", "tags": "1111001010010000000001011110000101010010101000101011001100011111111100112221222221112211211212121111121211121212221211212212121212211221211121221111111111111111111", "positions_angstrom": [[6.908, 4.763, 8.904], [7.705, 2.513, 18.713], [0.884, 1.488, 12.636], [1.298, 5.14, 12.573], [0.617, 8.298, 5.595], [5.634, 7.336, 8.276], [3.626, 2.067, 11.213], [6.863, 6.361, 8.725], [9.172, 10.184, 11.11], [8.092, 10.269, 7.672], [0.619, 5.64, 5.731], [5.251, 7.962, 9.711], [3.835, 1.949, 5.105], [0.667, 4.243, 6.561], [4.625, 6.351, 7.45], [8.202, 0.136, 6.077], [4.425, 3.103, 7.346], [7.179, 9.641, 5.265], [0.771, 4.534, 8.159], [8.822, 2.155, 8.306], [4.677, 1.736, 8.185], [5.419, 4.4, 9.483], [8.435, 2.931, 6.939], [10.276, 0.613, 11.825], [7.415, 4.366, 12.889], [4.153, 4.903, 10.391], [4.882, 9.028, 15.561], [1.352, 7.004, 6.191], [7.817, 1.752, 5.954], [5.42, 7.312, 5.104], [9.778, 3.491, 6.239], [9.966, 9.289, 9.958], [3.579, 0.453, 5.748], [4.486, 1.277, 12.336], [2.006, 3.444, 6.128], [5.564, 7.406, 11.244], [9.753, 10.49, 5.597], [1.272, 7.04, 7.825], [4.44, 6.19, 11.356], [5.799, 8.831, 5.67], [5.359, 8.641, 12.223], [2.869, 7.014, 5.643], [1.634, 0.684, 13.822], [7.788, 0.97, 8.72], [6.238, 1.427, 8.509], [0.658, 9.84, 6.093], [7.891, 4.47, 10.166], [2.009, 0.063, 5.538], [0.735, 6.325, 10.216], [0.725, 9.852, 7.702], [8.066, 0.555, 10.255], [8.324, 9.414, 12.22], [3.978, 0.544, 7.326], [3.627, 3.347, 5.951], [0.403, 6.272, 11.798], [2.185, 9.027, 9.874], [5.976, 8.555, 7.263], [4.214, 4.76, 5.352], [7.401, 4.099, 7.462], [9.333, 5.855, 11.868], [2.04, 1.763, 11.493], [3.946, 1.739, 9.643], [7.843, 5.228, 11.63], [1.483, 5.78, 8.921], [0.583, 4.287, 13.792], [3.777, 3.686, 11.373], [0.852, 9.238, 9.163], [0.509, 7.686, 12.529], [4.566, 9.791, 5.187], [4.319, 6.324, 5.847], [1.62, 3.826, 14.98], [2.954, 5.306, 9.356], [6.88, 4.347, 22.365], [9.467, 2.594, 23.463], [4.217, 9.596, 23.456], [10.346, 6.037, 16.589], [9.469, 9.593, 23.461], [8.32, 0.847, 23.889], [5.47, 6.095, 21.88], [2.749, 6.096, 22.076], [1.633, 4.347, 22.367], [1.766, 6.042, 19.306], [6.444, 8.682, 15.024], [5.947, 2.527, 19.694], [9.466, 6.092, 23.463], [5.511, 4.35, 23.84], [9.347, 8.288, 20.022], [0.501, 2.612, 18.779], [0.26, 7.849, 23.829], [1.798, 0.776, 20.213], [6.704, 0.681, 20.312], [1.633, 7.847, 22.36], [10.291, 6.453, 18.604], [8.319, 4.347, 23.891], [10.187, 9.714, 17.716], [0.26, 4.342, 23.837], [9.97, 5.267, 14.453], [4.318, 1.347, 19.28], [9.353, 2.603, 19.87], [8.748, 0.158, 16.327], [6.203, 5.926, 15.863], [6.882, 7.842, 22.361], [4.525, 3.987, 19.163], [2.746, 2.599, 22.079], [1.633, 7.948, 20.225], [1.636, 5.141, 17.494], [6.718, 4.372, 20.369], [0.222, 2.589, 21.881], [2.631, 2.497, 19.264], [8.001, 6.093, 22.069], [6.777, 7.861, 20.27], [5.467, 2.605, 21.88], [6.883, 0.847, 22.361], [2.746, 9.597, 22.068], [8.688, 6.34, 19.848], [5.509, 0.848, 23.828], [7.909, 9.647, 19.658], [0.544, 9.647, 19.52], [8.32, 7.84, 23.889], [3.735, 6.688, 19.102], [7.996, 2.598, 22.075], [3.07, 7.85, 23.886], [9.414, 0.5, 19.955], [4.217, 2.598, 23.466], [9.332, 4.529, 20.21], [1.631, 0.846, 22.362], [7.071, 6.193, 18.49], [3.07, 0.845, 23.887], [1.976, 4.302, 20.236], [0.219, 9.598, 21.876], [5.51, 7.847, 23.832], [6.872, 7.454, 16.812], [0.66, 3.03, 16.81], [3.069, 4.35, 23.896], [4.218, 6.097, 23.465], [5.411, 5.776, 19.7], [5.469, 9.592, 21.873], [2.231, 9.556, 18.191], [8.719, 7.142, 16.168], [3.61, 8.31, 14.885], [0.226, 6.092, 21.882], [1.085, 7.301, 15.738], [0.26, 0.842, 23.835], [7.993, 9.594, 22.079], [2.605, 2.378, 17.258], [0.128, 2.861, 13.113], [10.338, 1.393, 16.186], [6.446, 0.108, 13.333], [5.095, 3.524, 15.075], [6.984, 6.644, 11.531], [7.518, 9.538, 17.704], [9.537, 9.526, 14.985], [8.969, 7.682, 13.806], [3.573, 5.829, 15.775], [7.547, 1.253, 15.114], [3.57, 2.091, 14.939], [7.323, 3.891, 15.175], [5.001, 8.502, 17.123], [1.34, 9.511, 16.015], [4.729, 0.104, 15.196], [9.524, 4.158, 16.739], [2.8, 9.12, 12.371], [3.972, 9.423, 19.466]]}, "structure_after_r2SCAN": {"cell_angstrom": [10.5, 10.5, 29.0], "elements": "Si O Si O O Si Si O Si O O O O Si O Si O O O O Si O Si O O Si Si Si O O O O Si O O Si O O O Si O O O Si O Si O O O O O O O Si Si O O O O O O O Si Si Si O Si O O Si O O Hf Hf Hf Hf Hf O O O Hf Hf O Hf Hf O O O O O O Hf O O O O O O Hf Hf O Hf O O O O O O Hf O O O Hf O Hf O Hf Hf O O O O O Hf O Hf O O O O O Hf Hf O Hf Hf O O O O O O O O O O O La O O O O La Ba O La La O La O O Ba La", "tags": "1111001010010000000001011110000101010010101000101011001100011111111100112221222221112211211212121111121211121212221211212212121212211221211121221111111111111111111", "positions_angstrom": [[6.871, 4.758, 8.884], [7.506, 2.195, 18.433], [0.784, 1.399, 12.484], [1.201, 5.048, 12.479], [0.617, 8.298, 5.595], [5.634, 7.336, 8.276], [3.55, 2.034, 11.167], [6.863, 6.361, 8.725], [9.106, 10.038, 11.022], [8.092, 10.269, 7.672], [0.619, 5.64, 5.731], [5.202, 7.925, 9.701], [3.835, 1.949, 5.105], [0.667, 4.243, 6.561], [4.625, 6.351, 7.45], [8.202, 0.136, 6.077], [4.425, 3.103, 7.346], [7.179, 9.641, 5.265], [0.771, 4.534, 8.159], [8.822, 2.155, 8.306], [4.677, 1.736, 8.185], [5.379, 4.412, 9.462], [8.435, 2.931, 6.939], [10.272, 0.418, 11.685], [7.307, 4.306, 12.806], [4.106, 4.874, 10.378], [4.705, 8.895, 15.413], [1.352, 7.004, 6.191], [7.817, 1.752, 5.954], [5.42, 7.312, 5.104], [9.778, 3.491, 6.239], [9.868, 9.141, 9.849], [3.579, 0.453, 5.748], [4.391, 1.222, 12.276], [2.006, 3.444, 6.128], [5.496, 7.358, 11.234], [9.753, 10.49, 5.597], [1.272, 7.04, 7.825], [4.374, 6.15, 11.353], [5.799, 8.831, 5.67], [5.259, 8.586, 12.202], [2.869, 7.014, 5.643], [1.508, 0.624, 13.701], [7.788, 0.97, 8.72], [6.238, 1.427, 8.509], [0.658, 9.84, 6.093], [7.843, 4.402, 10.121], [2.009, 0.063, 5.538], [0.69, 6.324, 10.182], [0.725, 9.852, 7.702], [8.048, 0.519, 10.234], [8.21, 9.281, 12.088], [3.978, 0.544, 7.326], [3.627, 3.347, 5.951], [0.324, 6.223, 11.751], [2.13, 8.981, 9.85], [5.976, 8.555, 7.263], [4.214, 4.76, 5.352], [7.401, 4.099, 7.462], [9.26, 5.791, 11.765], [1.96, 1.724, 11.381], [3.92, 1.728, 9.611], [7.771, 5.166, 11.571], [1.468, 5.782, 8.917], [0.423, 4.134, 13.616], [3.711, 3.65, 11.337], [0.797, 9.16, 9.133], [0.413, 7.63, 12.483], [4.566, 9.791, 5.187], [4.319, 6.324, 5.847], [1.445, 3.615, 14.782], [2.936, 5.308, 9.332], [6.651, 4.063, 22.099], [9.238, 2.31, 23.197], [3.988, 9.312, 23.19], [10.16, 5.86, 16.382], [9.241, 9.309, 23.195], [8.092, 0.563, 23.623], [5.242, 5.811, 21.614], [2.52, 5.812, 21.81], [1.404, 4.063, 22.101], [1.609, 5.786, 19.047], [6.262, 8.542, 14.887], [5.729, 2.243, 19.407], [9.238, 5.808, 23.197], [5.282, 4.065, 23.574], [9.136, 8.008, 19.773], [0.283, 2.366, 18.56], [0.032, 7.565, 23.563], [1.58, 0.495, 19.965], [6.472, 0.407, 20.056], [1.405, 7.563, 22.094], [10.114, 6.183, 18.402], [8.09, 4.063, 23.625], [9.952, 9.54, 17.509], [0.031, 4.058, 23.571], [9.807, 5.089, 14.288], [4.097, 1.071, 19.026], [9.135, 2.323, 19.642], [8.508, 0.05, 16.211], [5.918, 5.838, 15.666], [6.654, 7.558, 22.095], [4.32, 3.712, 18.904], [2.518, 2.315, 21.814], [1.437, 7.669, 19.97], [1.463, 4.96, 17.212], [6.512, 4.073, 20.099], [-0.007, 2.305, 21.615], [2.408, 2.224, 19.058], [7.772, 5.809, 21.803], [6.537, 7.583, 20.001], [5.239, 2.321, 21.614], [6.655, 0.563, 22.096], [2.517, 9.313, 21.802], [8.499, 6.05, 19.604], [5.281, 0.564, 23.562], [7.694, 9.379, 19.457], [0.329, 9.372, 19.285], [8.092, 7.555, 23.623], [3.566, 6.426, 18.844], [7.767, 2.314, 21.809], [2.841, 7.566, 23.62], [9.198, 0.232, 19.752], [3.988, 2.314, 23.2], [9.116, 4.241, 19.99], [1.402, 0.562, 22.096], [6.891, 5.91, 18.24], [2.841, 0.561, 23.621], [1.772, 4.045, 19.973], [-0.01, 9.314, 21.61], [5.282, 7.563, 23.566], [6.659, 7.292, 16.662], [0.455, 2.838, 16.606], [2.841, 4.066, 23.631], [3.99, 5.813, 23.199], [5.224, 5.499, 19.439], [5.24, 9.308, 21.607], [1.996, 9.278, 17.948], [8.481, 6.9, 15.994], [3.414, 8.209, 14.735], [-0.003, 5.808, 21.616], [0.791, 7.181, 15.473], [0.032, 0.558, 23.569], [7.764, 9.31, 21.813], [2.382, 2.137, 17.061], [-0.05, 2.752, 12.864], [10.149, 1.202, 15.993], [6.357, 0.033, 13.246], [4.93, 3.397, 14.946], [6.917, 6.592, 11.494], [7.312, 9.323, 17.512], [9.218, 9.43, 14.825], [8.789, 7.541, 13.694], [3.351, 5.696, 15.43], [7.342, 1.195, 15.012], [3.417, 1.944, 14.848], [7.133, 3.816, 15.092], [4.799, 8.373, 16.976], [1.095, 9.392, 15.808], [4.589, -0.028, 15.058], [9.335, 3.973, 16.554], [2.699, 9.085, 12.317], [3.767, 9.155, 19.229]]}, "run_times": ["melt and quench of 2 cells with the learned potential PET-MAD, 64 runs (163 atoms): 2,052 to 6,384 s each on 4 vCPUs (AMD EPYC, Intel Xeon).", "r²SCAN relaxation, 128 runs (163 atoms): 150 to 1,364 s each on 16 vCPUs (AMD EPYC, Intel Xeon).", "HSE06 single point, 4 runs (163 atoms): 572 to 714 s each on 16 vCPUs (AMD EPYC)."]}